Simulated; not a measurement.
{"formula": "Sc3Zr", "space_group": "Imm2", "property": "Bader charges", "method": {"name": "r²SCAN, with Bader's analysis of the density", "program": "our DFT code", "known_error": "In our tests on over 100 crystals, our DFT code's and VASP's mean charges of an element differed by 0.01 e in the median, and by about 0.3 e at most, in perchlorates, where our DFT code's match a calculation with all the electrons."}, "notes": ["Sites are numbered by element in the order of the structure's list, and are given only where an element's atoms differ by 0.05 e or more.", "A Bader charge is not an oxidation state: in a salt it's usually smaller, and in an alloy it also counts how the atoms share the space.", "Our own script averages the atoms' charges, and gives any maximum of the density on a bond between two like atoms of a non-metal or metalloid to those atoms.", "Electrons between the atoms, as in an electride, count as an atom's unless the density has a maximum there."], "caution": "The crystal's structure or ground state is in some doubt; see the notes after the results.", "structure": {"cell": {"a": 3.273, "b": 10.348, "c": 5.745}, "sites": [["Sc", "2a", 0, 0, 0], ["Sc", "4d", 0, 0.2497, 0.3244], ["Zr", "2b", 0, 0.5, 0.9884]], "relaxed_in": "r²SCAN", "starting_structure": "a calculated one from the Alexandria database"}, "values": {"mean_charges_e": {"Sc": 0.83, "Zr": -2.49}, "charges_of_unlike_sites_e": {"Sc1": 0.88, "Sc2": 0.81}, "mean_basin_volumes_Å3": {"Sc": 17.3, "Zr": 45.2}}, "ground_state": {"method": "r²SCAN", "program": "our DFT code", "energy_above_hull_meV_per_atom": 19, "magnetic_order": "ferromagnetic"}, "notes_on_the_results": {"notes": ["The remaining notes are on the crystal's structure and ground state.", "DFT often gives a metal weak moments that the real one lacks, so this one's may not be real."]}, "run_times": {"this_property": ["Our DFT code, r²SCAN single point with Bader charges (4 atoms, 2,400 k-points, spin-polarised): 65 s on 16 vCPUs (AMD EPYC)."]}}